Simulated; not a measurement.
{"formula": "Na5Al3F14", "space_group": "P4/mnc", "property": "phonon spectrum", "method": {"name": "harmonic phonons by finite displacements in r²SCAN", "program": "Our DFT code for the forces and phonopy 4.13 for the interpolation, with our own scripts for the force constants and sums", "known_error": "In our tests of r²SCAN, 11 of 136 crystals with a measured structure had an imaginary mode, and in 7 crystals whose lowest mode was at 20i to 73i cm⁻¹, VASP's lay within 9 cm⁻¹ of it."}, "notes": ["The force constants are from frozen waves at 6 distinct wavevectors, on a superlattice that is at least 13 Å across.", "The LO–TO splitting is from Born charges and ε∞ found by perturbation theory in our DFT code with r²SCAN.", "The optical frequencies at Γ are without the shift of the longitudinal modes.", "The zone's boundary is listed only where a wave doubles the cell.", "The dispersion's lines are in the reciprocal axes of the conventional cell, and run from Γ up to the wave that doubles the primitive cell. A point with * is interpolated, which is least sure for the lowest branches, and can make a real mode imaginary. At ζ = 0 the longitudinal modes have their shift for that direction. Only the lowest and the highest modes are listed, and … stands for the rest.", "A negative frequency is an imaginary one.", "The remaining notes are on the crystal's structure and ground state.", "The gap of a halide in r²SCAN is typically 25 to 35% too narrow, by our tests."], "caution": "Some of these results are doubtful; see the notes after them.", "structure": {"cell": {"a": 6.952, "c": 10.375}, "sites": [["Na", "2a", 0, 0, 0], ["Na", "8g", 0.2199, 0.7199, 0.25], ["Al", "2b", 0, 0, 0.5], ["Al", "4c", 0, 0.5, 0], ["F", "4e", 0, 0, 0.3272], ["F", "8h", 0.2522, 0.5735, 0], ["F", "16i", 0.0413, 0.3197, 0.1207]], "relaxed_in": "r²SCAN", "starting_structure": "a measured one from the Crystallography Open Database"}, "values": {"has_imaginary_modes": true, "most_imaginary_frequency_cm-1": -31, "most_imaginary_at": "Γ", "highest_frequency_cm-1": 731, "optical_frequencies_at_gamma_cm-1": [-31, -31, 33, 44, 44, 45, 74, 74, 78, 78, 89, 92, 92, 93, 93, 93, 102, 102, 106, 106, 108, 108, 126, 126, 129, 131, 133, 135, 135, 137, 139, 145, 156, 161, 161, 167, 183, 183, 189, 189, 192, 201, 217, 217, 218, 223, 224, 227, 229, 229, 237, 240, 240, 241, 242, 242, 243, 249, 249, 260, 262, 264, 269, 277, 277, 282, 285, 290, 290, 299, 299, 303, 314, 320, 324, 325, 333, 346, 347, 348, 348, 348, 348, 352, 352, 357, 357, 368, 388, 389, 393, 393, 397, 403, 405, 405, 407, 417, 418, 418, 436, 436, 448, 457, 463, 530, 536, 581, 581, 587, 587, 597, 598, 602, 602, 610, 619, 624, 624, 631, 635, 635, 647, 648, 652, 652, 658, 658, 717], "highest_longitudinal_frequency_at_gamma_cm-1": 731, "frequencies_at_zone_boundary_cm-1": {"X": [6, 6, 54, 54, 56, 56, 61, 61, 71, 71, 77, 77, 78, 78, 98, 98, 100, 100, 106, 106, 107, 107, 108, 108, 109, 109, 114, 114, 136, 136, 143, 143, 151, 151, 163, 163, 167, 167, 178, 178, 180, 180, 191, 191, 195, 195, 203, 203, 212, 212, 237, 237, 238, 238, 240, 240, 245, 245, 246, 246, 255, 255, 269, 269, 271, 271, 283, 283, 284, 284, 293, 293, 296, 296, 298, 298, 320, 320, 337, 337, 340, 340, 351, 351, 353, 353, 355, 355, 359, 359, 387, 387, 391, 391, 400, 400, 408, 408, 419, 419, 432, 432, 439, 439, 462, 462, 484, 484, 489, 489, 509, 509, 589, 589, 604, 604, 604, 604, 613, 613, 625, 625, 642, 642, 652, 652, 664, 664, 674, 674, 713, 713], "M": [24, 24, 46, 46, 59, 59, 61, 61, 71, 71, 82, 82, 88, 88, 95, 95, 104, 104, 108, 108, 108, 108, 119, 119, 123, 123, 129, 129, 145, 145, 150, 150, 150, 150, 151, 151, 162, 162, 172, 172, 177, 177, 196, 196, 202, 202, 211, 211, 213, 213, 221, 221, 225, 225, 233, 233, 243, 243, 252, 252, 262, 262, 264, 264, 279, 279, 286, 286, 289, 289, 299, 299, 299, 299, 317, 317, 317, 317, 323, 323, 332, 332, 333, 333, 342, 342, 380, 380, 382, 382, 383, 383, 397, 397, 403, 403, 417, 417, 439, 439, 444, 444, 456, 456, 462, 462, 473, 473, 494, 494, 501, 501, 508, 508, 576, 576, 604, 604, 612, 612, 630, 630, 640, 640, 666, 666, 682, 682, 693, 693, 707, 707], "Z": [29, 29, 29, 29, 40, 40, 61, 61, 61, 61, 75, 75, 79, 79, 79, 79, 87, 87, 87, 87, 107, 107, 108, 108, 108, 108, 134, 134, 136, 136, 136, 136, 143, 143, 159, 159, 169, 169, 181, 181, 189, 189, 189, 189, 204, 204, 218, 218, 224, 224, 224, 224, 233, 233, 234, 234, 234, 234, 253, 253, 264, 264, 265, 265, 265, 265, 280, 280, 281, 281, 296, 296, 296, 296, 313, 313, 323, 323, 324, 324, 348, 348, 350, 350, 350, 350, 354, 354, 354, 354, 385, 385, 388, 388, 399, 399, 399, 399, 405, 405, 427, 427, 427, 427, 432, 432, 460, 460, 532, 532, 584, 584, 584, 584, 599, 599, 610, 610, 618, 618, 631, 631, 631, 631, 648, 648, 654, 654, 654, 654, 718, 718], "R": [29, 29, 58, 58, 58, 58, 65, 65, 70, 70, 79, 79, 81, 81, 94, 94, 95, 95, 102, 102, 102, 102, 105, 105, 118, 118, 122, 122, 133, 133, 145, 145, 148, 148, 155, 155, 163, 163, 177, 177, 183, 183, 190, 190, 202, 202, 209, 209, 219, 219, 227, 227, 230, 230, 241, 241, 251, 251, 254, 254, 258, 258, 269, 269, 270, 270, 272, 272, 284, 284, 292, 292, 296, 296, 300, 300, 326, 326, 329, 329, 340, 340, 350, 350, 355, 355, 355, 355, 358, 358, 390, 390, 390, 390, 400, 400, 407, 407, 421, 421, 428, 428, 443, 443, 463, 463, 485, 485, 491, 491, 503, 503, 590, 590, 602, 602, 608, 608, 619, 619, 626, 626, 639, 639, 651, 651, 656, 656, 678, 678, 713, 713], "A": [49, 49, 55, 55, 55, 55, 58, 58, 82, 82, 86, 86, 88, 88, 88, 88, 96, 96, 97, 97, 114, 114, 114, 114, 121, 121, 138, 138, 138, 138, 149, 149, 152, 152, 157, 157, 157, 157, 166, 166, 188, 188, 192, 192, 192, 192, 201, 201, 221, 221, 221, 221, 227, 227, 234, 234, 247, 247, 247, 247, 256, 256, 278, 278, 278, 278, 285, 285, 291, 291, 298, 298, 298, 298, 317, 317, 321, 321, 322, 322, 322, 322, 336, 336, 336, 336, 380, 380, 383, 383, 392, 392, 392, 392, 403, 403, 422, 422, 422, 422, 458, 458, 459, 459, 459, 459, 472, 472, 500, 500, 503, 503, 503, 503, 575, 575, 612, 612, 613, 613, 623, 623, 623, 623, 681, 681, 688, 688, 688, 688, 701, 701]}, "dispersion_cm-1": {"(ζ, 0, 0)": {"ζ = 0": [-31, -31, 0, 0, 0, 33, 44, 44, 45, 74, 78, 78, 83, 89, 92, 93, 93, 93, 95, 102, 106, 106, "…", 648, 652, 658, 658, 717, 731], "ζ = 1/12*": [-31, -27, 13, 14, 24, 33, 44, 45, 46, 74, 76, 78, 84, 88, 93, "…", 652, 658, 663, 715, 730], "ζ = 1/4*": [-28, 28, 35, 35, 39, 49, 51, 51, 68, 69, 72, 76, 85, 86, 89, "…", 660, 666, 685, 699, 727], "ζ = 1/2": [6, 6, 54, 54, 56, 56, 61, 61, 71, 71, 77, 77, 78, 78, 98, 98, 100, 100, 106, 106, 107, 107, 108, 108, 109, 109, 114, 114, 136, 136, "…", 642, 642, 652, 652, 664, 664, 674, 674, 713, 713]}, "(ζ, ζ, 0)": {"ζ = 0": [-31, -31, 0, 0, 0, 33, 44, 44, 45, 74, 78, 78, 83, 89, 92, 93, 93, 93, 95, 102, 106, 106, "…", 648, 652, 658, 658, 717, 731], "ζ = 1/4*": [-9, 22, 41, 44, 54, 58, 59, 60, 67, 75, 79, 80, 81, 89, 90, "…", 676, 679, 685, 688, 720], "ζ = 1/2": [24, 24, 46, 46, 59, 59, 61, 61, 71, 71, 82, 82, 88, 88, 95, 95, 104, 104, 108, 108, 108, 108, 119, 119, 123, 123, 129, 129, 145, 145, "…", 640, 640, 666, 666, 682, 682, 693, 693, 707, 707]}, "(0, 0, ζ)": {"ζ = 0": [-31, -31, 0, 0, 0, 33, 44, 44, 45, 74, 74, 78, 78, 89, 92, 92, 93, 93, 93, 102, 102, 106, 106, 108, 108, 126, 126, "…", 648, 652, 652, 658, 658, 717, 719], "ζ = 1/4*": [-21, -21, 27, 27, 36, 42, 44, 49, 49, 73, 73, 74, 74, 87, 87, 89, 89, 90, 94, 97, 97, 105, 105, 109, 109, "…", 648, 653, 653, 657, 657, 717, 719], "ζ = 1/2": [29, 29, 29, 29, 40, 40, 61, 61, 61, 61, 75, 75, 79, 79, 79, 79, 87, 87, 87, 87, 107, 107, 108, 108, 108, 108, 134, 134, 136, 136, 136, 136, 143, 143, 159, 159, 169, 169, 181, 181, 189, 189, 189, 189, "…", 618, 618, 631, 631, 631, 631, 648, 648, 654, 654, 654, 654, 718, 718]}}, "density_of_states": {"bin_width_cm-1": 40, "percent_of_modes": [2, 7, 10, 8, 7, 8, 9, 7, 8, 6, 6, 3, 3, 1, 3, 6, 4, 2, 0], "percent_imaginary": 0.2}, "mean_frequency_cm-1": null, "zero_point_energy_meV_per_atom": null, "vibrational_entropy_J_per_K_mol_atoms": null, "isochoric_heat_capacity_J_per_K_mol_atoms": null}, "measured": ["The measured heat capacity is 20.63 J/(K·mol of atoms), at 298 K (assessed by Robie and Hemingway, U.S. Geological Survey Bulletin 2131, 1995).", "The measured standard entropy is 23.42 J/(K·mol of atoms), at 298 K (assessed by Robie and Hemingway, U.S. Geological Survey Bulletin 2131, 1995).", "A measured heat capacity is at constant pressure, and so tends to lie above one at constant volume. It also includes any share of the spins and of the conduction electrons.", "A measured entropy includes any share of the spins and of the conduction electrons, and what expansion adds, which a value at a fixed volume leaves out."], "ground_state": {"method": "r²SCAN", "program": "our DFT code", "energy_above_hull_meV_per_atom": 0, "magnetic_order": "none"}, "notes_on_the_results": {"notes": ["There are imaginary modes at 1 of the 6 wavevectors that were calculated. The lowest calculated mode is 31i cm⁻¹ at Γ. It has 85% of its kinetic energy on F and 15% on Na. F moves furthest. So the crystal would distort at 0 K, unless zero-point motion prevents it. Heat can make such a structure stable, which harmonic phonons can't show.", "The sums over the modes don't count as values, since they need every mode to be real. With every imaginary mode, which is 0.2% of all, taken as a real one of the same size, the sums over the zone give a mean frequency of 305 cm⁻¹, a zero-point energy of 56.8 meV per atom, and at 298 K an entropy of 23.8 and a heat capacity of 20.2 J/(K·mol of atoms)."]}, "run_times": {"this_property": ["Our DFT code, r²SCAN single point (44 atoms, 32 k-points): 23 s on 4 vCPUs (AMD EPYC).", "Our DFT code, r²SCAN single point, 88 runs: from 10 s (44 atoms, 32 k-points) to 53 s (88 atoms, 16 k-points) on 16 vCPUs, summing to 38 min.", "Our DFT code, r²SCAN DFPT permittivity and Born charges with their ground state (44 atoms, 36 k-points, further k-points of its own for the field's response): 18 s on 16 vCPUs (AMD EPYC).", "phonopy, phonon spectrum and thermal properties from given force constants (44 atoms): 8 s on 4 vCPUs (AMD EPYC).", "phonopy, phonon density of states from given force constants (44 atoms): 3 s on 4 vCPUs (AMD EPYC).", "phonopy, phonon dispersion from given force constants (44 atoms): 3 s on 4 vCPUs (AMD EPYC).", "Together these used 10 vCPU-hours."]}}